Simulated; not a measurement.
{"formula": "BiInSn2Te5", "space_group": "Cmc2_1", "property": "spin–orbit splittings at the band edges", "method": {"name": "r²SCAN with spin–orbit coupling", "program": "dft", "known_error": "In our tests on 11 semiconductors with no atom heavier than tellurium, r²SCAN's split-off energies were typically 5% under the measured ones (in Carrier and Wei, arXiv:cond-mat/0403409), while its gaps are usually too narrow, and its spin splittings have had only one test against measurement (Sakano et al., arXiv:1205.3005)."}, "notes": ["The bands, and so the gap, were made self-consistent with spin–orbit coupling, with no atom moved.", "The ground state's gap with the coupling is from another run, whose band edges were sought in another way.", "Coordinates of k are in the reciprocal axes of the conventional cell.", "The remaining notes are on the crystal's structure and ground state.", "The ground state's band edges weren't searched for again with spin–orbit coupling, so its gap with that may be too wide. The ground state's two gaps alone don't show whether spin–orbit coupling has inverted the bands.", "Without spin–orbit coupling, the gap in r²SCAN+rVV10 of a compound of Pb, Bi or Po can be far wider than the real one, as it is in PbTe and Bi₂Te₃.", "With spin–orbit coupling a gap in r²SCAN+rVV10 is usually too narrow, unless the bands are inverted, so it needn't be nearer the real one than the gap without."], "caution": "Some of these results are doubtful; see the notes after them.", "structure": {"cell": {"a": 4.348, "b": 19.713, "c": 14.19}, "sites": [["Bi", "4a", 0, 0.1991, 0], ["In", "4a", 0, 0.448, 0.3998], ["Sn", "4a", 0, 0.1222, 0.2945], ["Sn", "4a", 0, 0.1415, 0.6443], ["Te", "4a", 0, 0.034, 0.0211], ["Te", "4a", 0, 0.2936, 0.6613], ["Te", "4a", 0, 0.31, 0.3441], ["Te", "4a", 0, 0.3538, 0.9977], ["Te", "4a", 0, 0.4764, 0.7372]], "relaxed_in": "r²SCAN+rVV10", "starting_structure": "a calculated one from the Alexandria database"}, "values": {"r²SCAN_gap_without_the_coupling_eV": 0.99, "r²SCAN_gap_with_the_coupling_eV": 0.54, "valence_top_at": "near k = (0.06, 0.99, 0.01)", "conduction_bottom_at": "near k = (0, 0.83, 0)", "valence_spin_splitting_meV": 190, "valence_spin_splitting_coefficient_α_eV_Å": 0.86, "conduction_spin_splitting_meV": 110, "conduction_spin_splitting_coefficient_α_eV_Å": 1.3}, "ground_state": {"method": "r²SCAN+rVV10", "program": "dft", "energy_above_hull_meV_per_atom": 35, "magnetic_order": "none"}, "notes_on_the_results": {"notes": ["In so narrow a gap the coupling may have inverted the bands, which this calculation doesn't check.", "Without the coupling, neither edge is a threefold level that lies clear of the other bands, so no split-off energy is given.", "Spins at the valence edge: the band's two branches lie 194 meV apart. The edge lies 0.093 Å⁻¹ from the zone-boundary point k = (0, 1, 0), where time reversal makes them meet, and 76 meV higher than the band there. Near that point they part by 2αk, with a linear coefficient α of 0.86 eV Å along [1 0 0], 0.14 along [0 1 0], and next to nothing at right angles to both. The spins keep mostly to one axis, along [0 1 0]. Their component along it makes up 98% of their squared length, with each direction of k weighted by its splitting squared. Rashba's pattern makes up 65% of the spins' squared length, with the same weights.", "Spins at the conduction edge: the band's two branches lie 113 meV apart. The edge lies 0.053 Å⁻¹ from the zone-boundary point k = (0, 1, 0), where time reversal makes them meet, and 36 meV lower than the band there. Near that point they part by 2αk, with a linear coefficient α of 1.30 eV Å along [0 1 0], 1.11 along [1 0 0], and next to nothing at right angles to both. The spins turn the opposite way to k as k goes round the point, in Dresselhaus's pattern. Their component along any one axis makes up at most 65% of their squared length, with each direction of k weighted by its splitting squared. But the spin–orbit field that splits the branches keeps less to one axis than the spins do, since they follow it more fully along some axes than along others. The field's share, which is the largest α² over the sum of α² along α's three principal axes, is 58%, and counts as the overall share. Rashba's pattern makes up 2% of the spins' squared length, with the same weights."]}, "run_times": {"this_property": ["r²SCAN single point, 2 runs (18 atoms): 21 s (20 k-points) and 51 s (80 k-points) on 4 vCPUs (AMD EPYC).", "r²SCAN single point with band energies, 3 runs (18 atoms, 20 k-points): from 21 s (bands at 28 k-points) to 32 s (bands at 43 k-points) on 16 vCPUs (AMD EPYC), summing to 75 s.", "r²SCAN single point with band energies (18 atoms, 20 k-points, bands at 15 k-points): 54 s on 4 vCPUs (AMD EPYC).", "r²SCAN+SOC single point with band energies (18 atoms, 20 k-points, with a search for the band edges over many further k-points): 3.4 min on 16 vCPUs (AMD EPYC).", "Together these used 83 vCPU-minutes."]}}